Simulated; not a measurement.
{"formula": "As2S3", "space_group": "P2_1/c", "property": "relaxed structure and ground state", "method": {"name": "RPBE", "program": "dft", "in_general": "The crystal is relaxed with density functional theory in a plane-wave PAW code, using RPBE, a GGA functional, with spin. DFT starts from a learned potential's guess (PET-MAD or PET-OMat) where that lies near the starting structure, and from the starting structure too where the guess goes far. A few collinear magnetic orders are tried wherever a moment survives, and the relaxation keeps the starting symmetry unless such an order lowers it. All this is at 0 K, for perfectly ordered crystals, without zero-point energy, spin–orbit coupling, a Hubbard U or long-range dispersion forces."}, "caution": "Some of these results are doubtful; see the notes after them.", "values": {"volume_Å3_per_atom": 39.21, "density_g_per_cm3": 2.08, "formation_energy_eV_per_atom": -0.125, "band_gap_eV": 2.34, "least_direct_gap_eV": 2.43, "magnetic_order": "none"}, "structure": {"cell": {"a": 5.069, "b": 13.626, "c": 12.435, "beta": 114.06}, "sites": [["As", "4e", -0.1944, 0.3042, 0.1006], ["As", "4e", 0.1063, 0.1958, -0.0987], ["S", "4e", 0.283, 0.7333, 0.2491], ["S", "4e", -0.0943, 0.1583, 0.0321], ["S", "4e", 0.6567, 0.6583, 1.0303]], "relaxed_in": "RPBE", "starting_structure": "a measured one from the Crystallography Open Database", "before_relaxation": {"space_group": "P2_1/c", "cell": {"a": 4.256, "b": 9.577, "c": 12.191, "beta": 109.75}, "sites": [["As", "4e", 0.098, 0.3083, 0.2353], ["As", "4e", 0.374, 0.1788, 0.0132], ["S", "4e", 0.0634, 0.7065, 0.1223], ["S", "4e", 0.1627, 0.1028, 0.1526], ["S", "4e", 0.3934, 0.6213, 0.9015]]}}, "measured": ["The calculation began from the structure of COD 9008211 (Mullen and Nowacki, Zeitschrift für Kristallographie 136, 48, 1972)."], "notes_on_the_results": {"notes": ["Relaxed As₂S₃: space group P2_1/c, which is within 0.1 Å of space group Pnma, 20 atoms in the primitive cell, 39.21 Å³ per atom, 2.08 g/cm³", "Neighbours: As1 has 3 S (2 at 2.30 and 1 at 2.31 Å) [AsS₃ trigonal pyramid]. As2 has 3 S (2 at 2.30 and 1 at 2.31 Å) [AsS₃ trigonal pyramid]. S1 has 2 As at 2.31 Å (96° apart). S2 has 2 As at 2.30 Å (107° apart). S3 has 2 As at 2.30 Å (107° apart).", "The strongest bonds, judged by their lengths, form layers, and the shortest contact between those is S–S at 4.55 Å.", "DFT ends in this structure from the starting structure.", "Formation energy: −0.125 eV per atom, from grey As (space group R-3m) and orthorhombic S₈ (space group Fddd).", "Magnetism: no moments survive from a start with parallel spins.", "Band gap (RPBE): 2.34 eV, indirect, from the zone-boundary point k = (0.5, 0, −1) to Γ. The least direct gap is 2.43 eV, at a point near k = (0, 0, 0.14). Here k is in the reciprocal axes of the conventional cell."], "on_the_method": {"caveats": ["Its layers, chains or molecules are all but unbound in this functional, so its volume probably depends on where the relaxation stopped."]}}, "run_times": {"this_calculation": ["RPBE single point, 2 runs (20 atoms, 20 k-points, spin-polarised): 38 to 63 s each on 4 vCPUs (Intel Xeon).", "RPBE relaxation, unconverged (20 atoms, 20 k-points, 30 steps): 91 s on 16 vCPUs (Intel Xeon).", "RPBE relaxation, 6 runs (20 atoms): from 29 s (8 k-points, 2 steps) to 6.2 min (8 k-points, 19 steps) on 4 vCPUs, summing to 16 min.", "RPBE relaxation, 2 runs (20 atoms, 48 k-points, 2 steps): 30 to 33 s each on 16 vCPUs (AMD EPYC).", "RPBE single point with band energies (20 atoms, 12 k-points, bands at 28 k-points): 12 s on 16 vCPUs (AMD EPYC).", "RPBE single point with band energies, 2 runs (20 atoms, 12 k-points, bands at 10 k-points): 25 to 33 s each on 4 vCPUs (AMD EPYC).", "Together these used 2.0 vCPU-hours."]}}